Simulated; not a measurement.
{"formula": "IrSi", "space_group": "Pnma", "property": "relaxed structure and ground state", "method": {"name": "r²SCANh", "program": "dft", "in_general": "The crystal is relaxed with density functional theory in a plane-wave PAW code, using r²SCANh, a hybrid of r²SCAN with a tenth of exact exchange, with spin. DFT starts from a learned potential's guess (PET-MAD or PET-OMat) where that lies near the starting structure, and from the starting structure too where the guess goes far. A few collinear magnetic orders are tried wherever a moment survives, and the relaxation keeps the starting symmetry unless such an order lowers it. All this is at 0 K, for perfectly ordered crystals, without zero-point energy, spin–orbit coupling, a Hubbard U or long-range dispersion forces. Here r²SCAN relaxes each crystal first and searches its magnetic orders. r²SCANh then relaxes it again on a coarser k-mesh, and its energy is corrected to the usual mesh by the change that r²SCAN shows between the two. That leaves an error of about 2 meV per atom in an insulator, and up to 20 in a metal. Where both functionals give a crystal no moments and a gap of over 0.15 eV, and r²SCAN shows that the coarser mesh displaces its structure, that is corrected in the same way."}, "notes": ["r²SCANh began from r²SCAN's result, and ran on a coarser k-mesh. Its energy is corrected to the usual mesh by the change that r²SCAN shows between the two, which in a metal leaves it uncertain by 5 to 20 meV per atom."], "values": {"volume_Å3_per_atom": 13.98, "density_g_per_cm3": 13.09, "formation_energy_eV_per_atom": -0.817, "band_gap_eV": 0.0, "magnetic_order": "none"}, "structure": {"cell": {"a": 5.537, "b": 3.222, "c": 6.268}, "sites": [["Ir", "4c", 0.0014, 0.25, 0.2053], ["Si", "4c", 0.1814, 0.25, 0.5622]], "relaxed_in": "r²SCANh", "starting_structure": "a measured one from the Crystallography Open Database", "before_relaxation": {"space_group": "Pnma", "cell": {"a": 5.558, "b": 3.211, "c": 6.273}, "sites": [["Ir", "4c", 0.005, 0.25, 0.2], ["Si", "4c", 0.19, 0.25, 0.57]]}}, "measured": ["Measured at an unlisted temperature: a = 5.558 Å, b = 3.211 Å and c = 6.273 Å (Korst et al., Journal of Physical Chemistry 61, 1541, 1957; COD 1527672). The relaxed volume is 0.1% smaller. In the measured cell, the relaxed fractional coordinates put every atom within 0.07 Å of its measured place."], "notes_on_the_results": {"notes": ["Relaxed IrSi: space group Pnma, 8 atoms in the primitive cell, 13.98 Å³ per atom, 13.09 g/cm³", "Neighbours: Ir has 6 Si at 2.40 to 2.55 Å and 4 Ir (2 at 2.82 and 2 at 3.04 Å). Si has 6 Ir at 2.40 to 2.55 Å and 2 Si at 2.69 Å.", "Formation energy: −0.817 eV per atom, from fcc Ir (space group Fm-3m) and Si (space group Fd-3m).", "Magnetism: no moments. No lower state with moments came from a search in r²SCAN, or from a start with high spins in r²SCANh.", "r²SCAN had relaxed the crystal to 14.12 Å³ per atom.", "Band gap (r²SCANh): none, so it is a metal."]}, "run_times": {"this_calculation": ["r²SCAN single point, 7 runs (8 atoms): from 4 s (108 k-points) to 21 s (792 k-points) on 4 vCPUs, summing to 73 s.", "r²SCAN relaxation (8 atoms, 320 k-points, 9 steps): 10 s on 4 vCPUs (AMD EPYC 9R45).", "r²SCANh single point, 3 runs (8 atoms, 108 k-points): from 58 s to 3.9 min (both of those: spin-polarised) on 16 vCPUs, summing to 6.3 min.", "r²SCANh relaxation (8 atoms, 108 k-points, 5 steps): 79 s on 16 vCPUs (AMD EPYC).", "Together these used 2.1 vCPU-hours."]}}